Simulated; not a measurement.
{"formula": "Y6MnSi2S14", "space_group": "P3", "property": "phonon spectrum", "method": {"name": "harmonic phonons by finite displacements in r²SCAN", "program": "The DFT code for the forces and phonopy 4.13 for the interpolation, with our own scripts for the force constants and sums", "known_error": "In our tests of r²SCAN on magnetic insulators, mostly with a U, the highest optical frequency at Γ, without any longitudinal shift, was typically 1% from the measured one and at worst 35% (17 crystals), and the entropy, which lacks the spins' part, up to 22% too low (4)."}, "notes": ["The force constants are from frozen waves at 8 distinct wavevectors, on a superlattice that is at least 11 Å across.", "Its magnetic state has less symmetry than its space group, as has any distortion that comes with it, which can split modes, and where it makes two kinds of one named point, the softer is listed.", "The LO–TO splitting is from Born charges and ε∞ found by perturbation theory with PBEsol+U, on the crystal as relaxed in PBEsol+U, with a U of 3.9 eV on Mn, so the longitudinal modes and the highest frequency are less sure than the rest.", "The optical frequencies at Γ are without the shift of the longitudinal modes.", "The sums over the modes are given whether or not the crystal survives to each temperature, and leave out anharmonicity, thermal expansion and the spins' part.", "An instability between the calculated wavevectors could be missed, as could a weak one to a uniform strain.", "The Debye temperature is that of a Debye spectrum with the same mean frequency, and can lie far from the usual one, which rests on the sound waves.", "The dispersion's lines are in the reciprocal axes of the conventional cell, and run from Γ up to the wave that doubles the primitive cell. A point with * is interpolated, which is least sure for the lowest branches, and can make a real mode imaginary. At ζ = 0 the longitudinal modes have their shift for that direction. The moments make some equivalent directions unlike. Each line is only one of those, and its indices don't say which.", "The remaining notes are on the crystal's structure and ground state.", "r²SCAN can choose the wrong magnetic order, or give one to a crystal that really has none."], "caution": "The crystal's structure or ground state is in some doubt; see the notes after the results.", "structure": {"cell": {"a": 9.864, "c": 5.675}, "sites": [["Y", "3d", 0.1296, 0.3573, 0], ["Y", "3d", 0.3586, 0.229, 0.5053], ["Mn", "1a", 0, 0, 0.2815], ["Si", "1b", "1/3", "2/3", 0.4115], ["Si", "1c", "2/3", "1/3", 0.9192], ["S", "1b", "1/3", "2/3", 0.7812], ["S", "1c", "2/3", "1/3", 0.2883], ["S", "3d", 0.0909, 0.2503, 0.527], ["S", "3d", 0.1066, 0.5841, 0.2637], ["S", "3d", 0.2498, 0.1569, 0.0433], ["S", "3d", 0.5222, 0.1069, 0.77]], "relaxed_in": "r²SCAN", "starting_structure": "a calculated one from the Materials Project"}, "values": {"has_imaginary_modes": false, "highest_frequency_cm-1": 578, "optical_frequencies_at_gamma_cm-1": [63, 95, 95, 95, 102, 102, 106, 106, 109, 117, 125, 125, 134, 134, 143, 143, 148, 155, 155, 161, 163, 163, 164, 178, 178, 186, 190, 190, 196, 197, 197, 204, 204, 212, 212, 213, 223, 232, 234, 234, 237, 237, 244, 249, 250, 250, 274, 281, 281, 283, 283, 285, 302, 309, 309, 313, 315, 315, 401, 402, 503, 503, 523, 523, 559, 565], "highest_longitudinal_frequency_at_gamma_cm-1": 575, "frequencies_at_zone_boundary_cm-1": {"M": [55, 55, 61, 66, 88, 92, 94, 97, 103, 106, 107, 111, 115, 116, 120, 128, 129, 132, 144, 149, 154, 156, 159, 161, 165, 167, 177, 181, 186, 188, 195, 196, 199, 200, 203, 210, 213, 216, 219, 223, 226, 232, 233, 237, 239, 244, 250, 256, 258, 270, 281, 282, 285, 296, 299, 302, 308, 314, 316, 318, 326, 401, 402, 503, 516, 523, 526, 561, 564], "A": [71, 71, 80, 80, 88, 88, 95, 97, 97, 99, 104, 107, 121, 125, 125, 131, 131, 139, 139, 150, 150, 152, 158, 158, 161, 182, 182, 189, 190, 190, 195, 195, 201, 204, 204, 207, 216, 216, 219, 225, 228, 231, 231, 249, 249, 254, 257, 257, 266, 271, 279, 279, 288, 294, 294, 298, 303, 304, 304, 319, 319, 407, 408, 512, 512, 515, 515, 575, 578], "L": [71, 73, 79, 82, 83, 91, 93, 95, 100, 105, 107, 110, 117, 122, 125, 134, 136, 137, 140, 147, 150, 156, 157, 161, 166, 177, 178, 182, 189, 189, 194, 196, 200, 203, 204, 213, 218, 220, 221, 224, 227, 233, 236, 244, 246, 249, 253, 259, 261, 268, 279, 282, 284, 288, 291, 301, 304, 306, 309, 322, 322, 407, 408, 512, 513, 515, 516, 574, 576]}, "dispersion_cm-1": {"(ζ, 0, 0)": {"ζ = 0": [0, 0, 0, 63, 95, 95, 96, 102, 102, 106, 106, 109, 117, 125, 125, 134, 134, 143, 145, 148, 155, 160, 161, 163, 164, 167, 178, 180, 186, 190, 192, 196, 197, 198, 203, 207, 212, 213, 218, 223, 232, 234, 234, 237, 240, 244, 249, 250, 259, 274, 281, 282, 283, 285, 302, 309, 309, 310, 313, 315, 324, 401, 402, 503, 518, 523, 523, 559, 565], "ζ = 1/4*": [31, 33, 54, 65, 87, 92, 94, 98, 102, 105, 107, 111, 118, 123, 125, 130, 131, 142, 144, 150, 154, 156, 159, 161, 165, 167, 178, 180, 187, 189, 192, 196, 198, 201, 204, 206, 211, 215, 218, 225, 227, 233, 234, 237, 239, 244, 250, 253, 259, 271, 282, 282, 284, 290, 301, 305, 308, 312, 314, 317, 326, 401, 402, 503, 517, 523, 525, 560, 565], "ζ = 1/2": [55, 55, 61, 66, 88, 92, 94, 97, 103, 106, 107, 111, 115, 116, 120, 128, 129, 132, 144, 149, 154, 156, 159, 161, 165, 167, 177, 181, 186, 188, 195, 196, 199, 200, 203, 210, 213, 216, 219, 223, 226, 232, 233, 237, 239, 244, 250, 256, 258, 270, 281, 282, 285, 296, 299, 302, 308, 314, 316, 318, 326, 401, 402, 503, 516, 523, 526, 561, 564]}, "(ζ, ζ, 0)": {"ζ = 0": [0, 0, 0, 63, 95, 95, 96, 102, 102, 106, 106, 109, 117, 125, 125, 134, 134, 143, 145, 148, 155, 160, 161, 163, 164, 167, 178, 180, 186, 190, 192, 196, 197, 198, 203, 207, 212, 213, 218, 223, 232, 234, 234, 237, 240, 244, 249, 250, 259, 274, 281, 282, 283, 285, 302, 309, 309, 310, 313, 315, 324, 401, 402, 503, 518, 523, 523, 559, 565], "ζ = 1/3*": [58, 67, 70, 71, 75, 78, 95, 102, 104, 106, 109, 110, 115, 121, 124, 124, 128, 132, 137, 150, 154, 156, 160, 160, 163, 165, 178, 183, 187, 189, 193, 196, 199, 202, 203, 205, 215, 216, 220, 224, 226, 229, 236, 236, 239, 244, 253, 255, 255, 270, 281, 282, 286, 297, 299, 301, 312, 312, 320, 320, 320, 401, 402, 504, 518, 521, 527, 561, 564], "ζ = 1/2": [55, 55, 61, 66, 88, 92, 94, 97, 103, 106, 107, 111, 115, 116, 120, 128, 129, 132, 144, 149, 154, 156, 159, 161, 165, 167, 177, 181, 186, 188, 195, 196, 199, 200, 203, 210, 213, 216, 219, 223, 226, 232, 233, 237, 239, 244, 250, 256, 258, 270, 281, 282, 285, 296, 299, 302, 308, 314, 316, 318, 326, 401, 402, 503, 516, 523, 526, 561, 564]}, "(0, 0, ζ)": {"ζ = 0": [0, 0, 0, 66, 95, 95, 95, 102, 102, 106, 106, 110, 118, 125, 125, 134, 134, 143, 143, 152, 155, 155, 163, 163, 164, 178, 178, 185, 190, 190, 193, 197, 197, 203, 203, 211, 212, 212, 215, 223, 234, 234, 237, 237, 241, 245, 250, 250, 256, 274, 281, 281, 283, 283, 285, 309, 309, 312, 315, 315, 318, 401, 403, 503, 503, 523, 523, 565, 575], "ζ = 1/4*": [48, 50, 72, 81, 85, 86, 91, 92, 98, 104, 108, 109, 117, 124, 124, 129, 135, 145, 145, 154, 158, 159, 160, 160, 166, 176, 181, 184, 186, 190, 191, 195, 196, 203, 204, 209, 213, 214, 215, 221, 234, 234, 238, 242, 243, 244, 250, 257, 262, 274, 280, 280, 286, 288, 293, 302, 305, 309, 311, 315, 318, 404, 407, 506, 507, 520, 520, 570, 577], "ζ = 1/2": [71, 71, 80, 80, 88, 88, 95, 97, 97, 99, 104, 107, 121, 125, 125, 131, 131, 139, 139, 150, 150, 152, 158, 158, 161, 182, 182, 189, 190, 190, 195, 195, 201, 204, 204, 207, 216, 216, 219, 225, 228, 231, 231, 249, 249, 254, 257, 257, 266, 271, 279, 279, 288, 294, 294, 298, 303, 304, 304, 319, 319, 407, 408, 512, 512, 515, 515, 575, 578]}}, "density_of_states": {"bin_width_cm-1": 40, "percent_of_modes": [0, 5, 14, 14, 15, 15, 10, 14, 2, 0, 3, 0, 4, 1, 3]}, "mean_frequency_cm-1": 227, "mean_frequency_by_element_cm-1": {"Y": 136, "Mn": 150, "Si": 398, "S": 247}, "debye_temperature_of_the_mean_frequency_K": 436, "widest_gap_cm-1": 95, "branch_groups": [{"branches": 61, "range_cm-1": [0, 326], "kinetic_energy_percent": {"S": 62, "Y": 29}}, {"branches": 2, "range_cm-1": [401, 408], "kinetic_energy_percent": {"S": 99}}, {"branches": 4, "range_cm-1": [503, 527], "kinetic_energy_percent": {"Si": 60, "S": 39}}, {"branches": 2, "range_cm-1": [559, 578], "kinetic_energy_percent": {"Si": 62, "S": 37}}], "zero_point_energy_meV_per_atom": 42.2, "vibrational_free_energy_meV_per_atom": {"50 K": 42, "100 K": 39, "200 K": 25, "298 K": 1, "600 K": -114, "1000 K": -324}, "vibrational_entropy_J_per_K_mol_atoms": {"50 K": 2.1, "100 K": 7.9, "200 K": 19.3, "298 K": 27.7, "600 K": 44.0, "1000 K": 56.5}, "isochoric_heat_capacity_J_per_K_mol_atoms": {"50 K": 4.8, "100 K": 12.5, "200 K": 19.7, "298 K": 22.2, "600 K": 24.2, "1000 K": 24.7}, "isochoric_specific_heat_at_298_K_J_per_g_K": 0.467, "mean_on_site_force_constant_N_per_m": {"Y": 115, "Mn": 84, "Si": 313, "S": 135}, "rms_displacement_along_one_axis_at_298_K_Å": {"Y": 0.088, "Mn": 0.099, "Si": 0.079, "S": 0.087}, "rms_displacement_along_one_axis_at_0_K_Å": {"Y": 0.041, "Mn": 0.049, "Si": 0.047, "S": 0.051}, "rms_displacement_by_axis_at_298_K_Å": {"Y": {"c": 0.094, "perpendicular to c": 0.085}, "Mn": {"c": 0.117, "perpendicular to c": 0.089}, "Si": {"c": 0.071, "perpendicular to c": 0.083}, "S": {"c": 0.088, "perpendicular to c": 0.086}}}, "ground_state": {"method": "r²SCAN", "program": "dft", "energy_above_hull_meV_per_atom": 0, "magnetic_order": "antiferromagnetic"}, "notes_on_the_results": {"notes": ["The zone's boundary is listed only where a wave doubles the cell. The softest mode there has 57% of its kinetic energy on Y and 33% on S, and moves the atoms mostly perpendicular to c.", "The forces are those of its calculated antiferromagnetic order at 0 K.", "The remaining notes are on the crystal's structure and ground state.", "Without a U, the gap in r²SCAN of a compound with moments on an open d shell can be several times too narrow."]}, "run_times": {"this_property": ["r²SCAN single point, 622 runs (spin-polarised): from 44 s (46 atoms, 32 k-points) to 4.3 min (92 atoms, 16 k-points) on 16 vCPUs, summing to 23 h.", "PBEsol+U single point, 2 runs (46 atoms, spin-polarised): 18 s (12 k-points) and 46 s (48 k-points) on 16 vCPUs (AMD EPYC).", "PBEsol+U relaxation (46 atoms, 12 k-points, spin-polarised, 7 steps): 46 s on 16 vCPUs (AMD EPYC).", "PBEsol+U single point with band energies, 3 runs (46 atoms, 48 k-points, spin-polarised): from 95 s (bands at 15 k-points) to 2.8 min (bands at 82 k-points) on 16 vCPUs (AMD EPYC), summing to 6.2 min.", "PBEsol+U DFPT permittivity and Born charges with their ground state (46 atoms, 3×3×3 k-mesh, further k-points of its own for the field's response, spin-polarised): 8.1 min on 16 vCPUs (Intel Xeon).", "phonopy, phonon spectrum and thermal properties from given force constants (23 atoms): 9 s on 4 vCPUs (AMD EPYC).", "phonopy, phonon density of states from given force constants (23 atoms): 4 s on 4 vCPUs (AMD EPYC).", "phonopy, phonon dispersion from given force constants (23 atoms): 2 s on 4 vCPUs (AMD EPYC).", "Together these used 368 vCPU-hours."]}}